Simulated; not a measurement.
{"formula": "Zn4ZrTiO8", "space_group": "C2/m", "property": "relaxed structure and formation energy", "method": {"name": "r²SCAN", "program": "dft", "known_error": "On oxides and halides in our tests, it missed measured formation enthalpies by 0.07 eV per atom and volumes by 1% on average. Its competing phases and elements may have used any of our builds. Put on one zero, their energies agreed within 0.13 meV per atom in nine of ten, but about one magnetic run in fifty ended in another state."}, "notes": ["A learned potential took the relaxation's first steps, and DFT finished it. No distortion of lower symmetry was looked for, except any that an order of spins or orbitals brings, so the crystal may be unstable against one.", "The hull is built from a list of measured and predicted phases of these elements, in the same method. Most of those were relaxed by a learned potential and then loosely by DFT, which in a few left the potential's cell as it was.", "In our tests the cohesive energies of 22 transition metals missed by 0.4 eV per atom on average, and a compound carries its elements' errors in proportion.", "A label such as Zn1 counts that element's sites, in the structure's order.", "Our list of phases has no other structure of this formula, so none was compared.", "The relaxed crystal is itself among the listed phases, one from the Materials Project.", "The gap in r²SCAN is typically 20 to 30% too narrow, by our tests."], "structure": {"cell": {"a": 10.614, "b": 5.94, "c": 6.145, "beta": 125.16}, "sites": [["Zn", "4e", 0.25, 0.25, 0], ["Zn", "4i", 0.3607, 0, 0.6056], ["Zr", "2a", 0, 0, 0], ["Ti", "2c", 0, 0, 0.5], ["O", "4i", 0.226, 0, 0.7355], ["O", "4i", 0.2385, 0, 0.2164], ["O", "8j", 0.0028, 0.2282, 0.2642]], "relaxed_in": "r²SCAN", "before_relaxation": {"source": "a calculated one from the Materials Project", "space_group": "C2/m", "cell": {"a": 10.748, "b": 6.047, "c": 6.211, "beta": 124.98}, "sites": [["Zn", "4e", 0.25, 0.25, 0], ["Zn", "4i", 0.361, 0, 0.6057], ["Zr", "2a", 0, 0, 0], ["Ti", "2c", 0, 0, 0.5], ["O", "4i", 0.225, 0, 0.7349], ["O", "4i", 0.2387, 0, 0.2152], ["O", "8j", 0.0043, 0.2267, 0.2666]]}}, "values": {"formation_energy_eV_per_atom": -2.379, "energy_above_hull_meV_per_atom": 76, "cohesive_energy_eV_per_atom": 5.16, "band_gap_eV": 2.25, "gap_is_direct": false, "least_direct_gap_eV": 2.48, "density_g_per_cm3": 5.54, "volume_Å3_per_atom": 11.31, "magnetic_order": "none", "dimensions_of_bonding": 3, "is_polar": false, "nearest_neighbours_Å": {"Ti–O": 1.96, "Zn–O": 1.96, "Zr–O": 2.07}, "neighbours": {"Zn1": "6 O (2 at 2.04, 2 at 2.11 and 2 at 2.20 Å) [ZnO₆ octahedron, angles 80 to 100°]", "Zn2": "4 O (1 at 1.96 and 3 at 2.00 Å) [ZnO₄ tetrahedron]", "Zr": "6 O (2 at 2.07 and 4 at 2.10 Å) [ZrO₆ octahedron, angles 80 to 100°]", "Ti": "6 O (2 at 1.96 and 4 at 2.00 Å) [TiO₆ octahedron, angles 86 to 94°]", "O1": "1 Ti at 1.96 Å and 3 Zn (1 at 2.00 and 2 at 2.11 Å)", "O2": "3 Zn (1 at 1.96 and 2 at 2.04 Å) and 1 Zr at 2.07 Å", "O3": "1 Ti at 2.00 Å, 2 Zn at 2.00 and 2.20 Å and 1 Zr at 2.10 Å"}, "shortest_distances_of_other_pairs_Å": {"Zn–Zn": 2.97, "Zn–Zr": 3.04, "Zn–Ti": 3.05, "Zr–Ti": 3.07}, "lowest_mixture_of_other_formulas": [{"formula": "ZnO", "space_group": "P6_3mc", "share_of_atoms": 0.476, "formation_energy_eV_per_atom": -1.636, "structure_is_from": "the Materials Project"}, {"formula": "Zn2Ti3O8", "space_group": "P4_332", "share_of_atoms": 0.309, "formation_energy_eV_per_atom": -2.822, "structure_is_from": "the Materials Project"}, {"formula": "ZrO2", "space_group": "P2_1/c", "share_of_atoms": 0.214, "formation_energy_eV_per_atom": -3.742, "structure_is_from": "the Materials Project"}], "energy_above_that_mixture_meV_per_atom": 76}, "notes_on_the_results": {"notes": ["Through its 6 O, Zn1 shares edges with 2 Zn, 2 Zr and 2 Ti, and corners with 6 Zn (Zn–O–Zn 121 to 123°). Through its 4 O, Zn2 shares corners with 6 Zn (Zn–O–Zn 121 to 123°), 3 Zr and 3 Ti. Through its 6 O, Zr shares edges with 4 Zn and 2 Ti, and corners with 6 Zn. Through its 6 O, Ti shares edges with 4 Zn and 2 Zr, and corners with 6 Zn.", "The formation energy is relative to hcp Zn, ω-Zr (lower in r²SCAN than its usual form), ω-Ti (lower in r²SCAN than its usual form) and O₂ molecules.", "No moments survive from a start with parallel spins.", "The band gap is indirect, from the zone-boundary point k = (1, 0, 0) to Γ. The least direct gap lies at the zone-boundary point k = (1, 0, 0). Here k is in the reciprocal axes of the conventional cell."]}, "run_times": {"relaxation_and_ground_state": ["The learned potential PET-MAD, first guess at the structure, which DFT may not use (14 atoms): 10 s on 4 vCPUs (AMD EPYC).", "r²SCAN single point, 2 runs (14 atoms): 15 s (4×4×4 k-mesh, spin-polarised) and 15 s (240 k-points) on 4 vCPUs (AMD EPYC).", "r²SCAN relaxation (14 atoms, 4×4×4 k-mesh, 5 steps): 8 s on 16 vCPUs (AMD EPYC).", "r²SCAN single point with band energies (14 atoms, 4×4×4 k-mesh, bands at 134 k-points): 8 s on 16 vCPUs (AMD EPYC).", "r²SCAN single point with band energies, 2 runs (14 atoms, 4×4×4 k-mesh): 13 s (bands at 32 k-points) and 13 s (bands at 22 k-points) on 4 vCPUs (AMD EPYC).", "Together these used 8.7 vCPU-minutes."]}}